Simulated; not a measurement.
{"formula": "NdAlO3", "space_group": "R-3c", "property": "effective masses", "method": {"name": "r²SCAN without spin–orbit coupling or phonons, as the bare bands' conductivity masses, averaged over each edge's carriers at 300 K", "program": "Our DFT code and BoltzTraP2 26.3.1", "known_error": "We have no test with 4f electrons in the core, and in our tests against HSE06 with spin–orbit coupling, r²SCAN's mean masses were 8% off for the electrons of 12 semiconductors and 13% off for the holes of nine, which were mostly too light."}, "notes": ["A carrier's mass is the harmonic mean over directions.", "The distance to the next band is the least at one k-point, among the states within 0.1 eV of the edge.", "Real 4f levels, which are left out, can lie within the gap, and then take the place of a band edge.", "Coordinates of k are in the reciprocal axes of the conventional cell.", "The remaining notes are on the crystal's structure and ground state.", "Nd is calculated as trivalent, with its 4f electrons held in the core, so their moment and levels are left out. Its PAW file is pslibrary's, regenerated with an added f projector that was set by agreement with VASP.", "The gap in r²SCAN is usually too narrow, but the 4f levels that are left out, above all Pr's and Tb's, can really lie inside a wide gap, and make the real one narrower still."], "values": {"electron_mass_mₑ": 0.87, "electron_masses_by_direction_mₑ": {"in the ab plane": 0.85, "along c": 0.9}, "electron_density_of_states_mass_mₑ": 1.6, "effective_density_of_conduction_states_at_300_K_per_cm3": 4.9e+19, "conduction_bottom_at": "Γ", "distance_to_the_next_conduction_band_eV": 0.0, "hole_mass_mₑ": 1.9, "hole_masses_by_direction_mₑ": {"in the ab plane": 2.0, "along c": 1.7}, "hole_density_of_states_mass_mₑ": 5.5, "effective_density_of_valence_states_at_300_K_per_cm3": 3.3e+20, "valence_top_at": "zone-boundary point k = (0, 0.5, 1)", "distance_to_the_next_valence_band_eV": 0.12}, "structure": {"cell": {"a": 5.335, "c": 12.914}, "sites": [["Nd", "6a", 0, 0, 0.25], ["Al", "6b", 0, 0, 0], ["O", "18e", 0.4514, 0, 0.25]], "relaxed_in": "r²SCAN", "starting_structure": "a calculated one from the Materials Project"}, "ground_state": {"method": "r²SCAN", "program": "our DFT code", "energy_above_hull_meV_per_atom": 0, "magnetic_order_without_4f_moments": "none"}, "notes_on_the_results": {"notes": ["Two bands meet at the conduction bottom."]}, "run_times": {"this_property": ["Our DFT code, r²SCAN single point with band energies, 2 runs (10 atoms, 108 k-points): 7 s (bands at 65 k-points) and 7 s (bands at 47 k-points) on 4 vCPUs (AMD EPYC).", "Our DFT code, r²SCAN single point with band energies, 4 runs (10 atoms, 108 k-points): from 6 s (bands at 286 k-points) to 7 s (bands at 320 k-points) on 16 vCPUs (AMD EPYC), summing to 26 s.", "BoltzTraP2, band interpolation and Boltzmann transport (10 atoms, 8 bands, 623 irreducible k-points): 31 s on 4 vCPUs (Intel Xeon).", "Together these used 9.9 vCPU-minutes."]}}